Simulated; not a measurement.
{"material": "amorphous Hf₆₂Sr₂₃Lu₁₅ oxide", "family": "amorphous high-κ oxides", "design": {"base": "Hf", "second": "Lu", "second_percent": 15, "third": "Sr", "third_percent": 23, "fourth": null, "fourth_percent": 0, "nitrogen": 0}, "nominal_atomic_percent": {"Hf": 23.01, "Lu": 5.57, "O": 62.89, "Sr": 8.53}, "method": "One cell of this glass, which learned potentials quenched from the melt and DFT then relaxed. One cell's values scatter about the glass's. Springs kept the hot anions from pairing. So fast a quench leaves more disorder than a real glass has, and the composition may really crystallise or unmix. VASP then calculated the cells in r²SCAN+rVV10 at one k-point, without spin. A cell counts as relaxed if no force is over 0.15 eV/Å. A learned potential proposes how the ions follow a strain or a field, and directions in which it slides are pinned. That can leave one cell's modulus a fifth too high. The moduli are Voigt's averages, an upper bound. Neighbours are counted within 1.32 times the cation's usual distance to its three nearest anions, and their means are over the cations. The mean bond length averages each kind of bond's median. The formation energy is from the elements' crystals and molecules, whose runs had their own cutoff and k-meshes, with no correction. The electrons' responses are plain r²SCAN's. The spectrum is of independent electrons on a finer mesh, with the empty bands raised by HSE06's shift. Tauc's line is fitted where α is 30,000 to 200,000 per cm, and no gap is given where it ends well below the cells' lowest transitions. The index is at 633 nm, from ε∞ in a finite field, with that spectrum's dispersion.", "check_against_measurements": {"summary": "Against measurements on dense films and bulk glasses of oxides and oxynitrides, this method's mean error, and its root-mean-square error in a change, were: density 1% low and 5% (45 cases); Young's modulus 18% low and 21% (29 cases); index 1% high and 3% (34 cases); dielectric constant κ 3% low and 37% (76 cases); Tauc gap 13% low and 23% (31 cases, and 1 with no value). Over amorphous materials of all sorts, they were 1% high and 2% for 50 bond lengths, and 1% high and 13% for 53 coordination numbers. No formation energy or thermal conductivity was compared.", "properties": {"density": {"bar": "met", "least_change_taken_as_resolved": "12%"}, "Young's modulus": {"bar": "missed, with an error in a change of 21% (23% among films), against a bar of 11% and 64% for predicting no change", "least_change_taken_as_resolved": "26%"}, "refractive index": {"bar": "missed, with an error in a change of 4.1% among films, against a bar of 3.5% and 19% for predicting no change", "least_change_taken_as_resolved": "7%"}, "dielectric constant κ": {"bar": "missed, with an error in a change of 37% (45% among films), against a bar of 15% and 90% for predicting no change", "least_change_taken_as_resolved": "57%"}, "Tauc gap": {"bar": "missed, with an error in a change of 23%, against a bar of 9% and 39% for predicting no change", "least_change_taken_as_resolved": "26%"}, "mean bond length": {"bar": "missed, with an error in a change of 2.7% among films, against a bar of 2% and 22% for predicting no change", "least_change_taken_as_resolved": "4%"}, "mean coordination number": {"bar": "missed, with an error in a change of 13% (15% among films), against a bar of 10% and 69% for predicting no change", "least_change_taken_as_resolved": "17%"}}}, "atoms_in_the_cell": {"Hf": 23, "Lu": 6, "O": 63, "Sr": 8}, "density_g_per_cm3": 8.688, "youngs_modulus_gpa": 139.779, "mean_coordination": 6.649, "mean_bond_length_angstrom": 2.265, "formation_energy_ev_per_atom": -3.687, "static_dielectric_constant": 18.196, "refractive_index": 2.035, "tauc_gap_ev": 5.304, "bulk_modulus_gpa": 114.859, "shear_modulus_gpa": 53.878, "electronic_dielectric_constant": 4.025, "hse06_gap_between_levels_at_gamma_ev": 5.072, "failures": [], "structure_from_the_learned_potential": {"cubic_cell_side_angstrom": 10.999, "positions_angstrom": {"Hf": [[9.08, 4.274, 4.161], [4.837, 8.858, 4.439], [7.559, 9.153, 9.859], [7.572, 10.068, 6.065], [8.532, 6.277, 1.778], [10.982, 5.144, 9.974], [3.485, 4.233, 0.865], [2.326, 10.887, 2.926], [10.479, 10.396, 1.067], [7.312, 9.833, 2.211], [2.225, 1.733, 6.834], [4.913, 7.643, 7.521], [5.301, 2.982, 9.536], [10.552, 3.517, 7.29], [7.302, 6.328, 5.666], [2.693, 5.712, 9.0], [2.533, 6.6, 5.278], [6.847, 3.387, 1.841], [1.967, 3.609, 4.133], [4.965, 0.418, 0.4], [1.623, 9.664, 5.933], [10.724, 3.407, 1.563], [4.536, 4.018, 6.381]], "Lu": [[5.172, 5.974, 3.153], [10.445, 1.024, 4.221], [10.036, 8.485, 3.749], [10.294, 0.173, 7.787], [7.589, 2.653, 6.52], [7.413, 5.338, 9.328]], "O": [[5.649, 9.213, 6.393], [3.364, 10.265, 4.648], [3.603, 2.466, 5.395], [9.107, 2.192, 8.042], [6.969, 3.582, 10.686], [1.172, 3.329, 5.96], [3.668, 7.447, 9.163], [10.795, 3.319, 3.597], [6.611, 6.476, 7.637], [4.931, 3.778, 2.38], [6.151, 9.714, 0.457], [8.237, 8.137, 2.366], [1.731, 1.618, 3.503], [7.566, 2.886, 3.795], [5.604, 8.23, 2.692], [7.395, 5.698, 3.72], [5.818, 8.794, 8.972], [0.884, 5.074, 7.955], [6.101, 1.142, 9.726], [3.658, 6.081, 1.503], [6.637, 5.637, 1.33], [6.578, 10.187, 4.122], [8.297, 9.942, 8.121], [10.321, 5.675, 0.761], [6.644, 1.385, 1.568], [1.957, 4.411, 10.404], [9.556, 2.796, 5.616], [0.711, 10.055, 3.978], [0.736, 0.612, 5.984], [9.402, 5.03, 8.716], [0.783, 7.804, 5.327], [1.532, 10.648, 1.124], [1.275, 5.475, 4.231], [5.359, 6.977, 5.259], [4.059, 2.369, 0.125], [3.141, 8.243, 6.497], [9.83, 6.201, 3.354], [8.539, 10.215, 0.33], [1.134, 6.858, 9.784], [8.993, 5.216, 6.041], [0.378, 9.325, 7.517], [10.424, 1.455, 1.598], [1.767, 3.879, 1.946], [10.849, 8.557, 1.742], [3.664, 4.868, 4.651], [6.278, 4.284, 5.612], [0.756, 2.103, 8.189], [3.65, 5.707, 7.14], [10.614, 3.216, 10.562], [3.256, 7.579, 3.763], [4.446, 4.889, 10.021], [6.36, 3.745, 8.032], [8.361, 8.098, 5.579], [9.275, 10.948, 5.727], [6.56, 0.871, 6.324], [3.612, 10.767, 10.172], [4.212, 0.143, 2.245], [8.813, 4.066, 1.935], [10.787, 10.88, 10.005], [9.205, 10.482, 2.919], [3.837, 2.693, 7.997], [2.661, 10.873, 7.412], [7.895, 7.257, 10.358]], "Sr": [[1.28, 6.666, 2.074], [8.563, 1.637, 10.394], [5.128, 7.486, 0.228], [5.436, 1.404, 4.013], [1.832, 9.235, 9.528], [4.924, 10.95, 8.002], [1.66, 1.559, 10.409], [10.344, 7.162, 7.182]]}}, "structure_relaxed_by_dft": {"cubic_cell_side_angstrom": 10.947, "positions_angstrom": {"Hf": [[9.077, 4.282, 4.123], [4.783, 8.842, 4.431], [7.545, 9.112, 9.824], [7.511, 10.031, 6.045], [8.513, 6.267, 1.724], [0.011, 5.091, 9.926], [3.495, 4.192, 0.853], [2.315, 10.809, 2.92], [10.409, 10.354, 1.066], [7.256, 9.795, 2.221], [2.195, 1.744, 6.785], [4.908, 7.585, 7.476], [5.281, 2.929, 9.478], [10.474, 3.557, 7.239], [7.264, 6.282, 5.614], [2.699, 5.681, 8.968], [2.487, 6.565, 5.254], [6.839, 3.367, 1.846], [1.978, 3.599, 4.095], [4.954, 0.394, 0.412], [1.609, 9.617, 5.923], [10.697, 3.398, 1.55], [4.527, 3.994, 6.373]], "Lu": [[5.126, 5.955, 3.152], [10.36, 1.045, 4.158], [9.973, 8.419, 3.752], [10.236, 0.213, 7.726], [7.555, 2.625, 6.424], [7.352, 5.308, 9.348]], "O": [[5.617, 9.175, 6.382], [3.337, 10.271, 4.682], [3.585, 2.462, 5.361], [9.036, 2.213, 7.987], [6.938, 3.508, 10.644], [1.192, 3.391, 5.94], [3.642, 7.43, 9.1], [10.789, 3.321, 3.569], [6.619, 6.427, 7.595], [4.92, 3.751, 2.376], [6.133, 9.646, 0.447], [8.16, 8.089, 2.37], [1.756, 1.611, 3.464], [7.576, 2.843, 3.81], [5.553, 8.196, 2.681], [7.362, 5.646, 3.66], [5.819, 8.711, 8.939], [0.881, 5.144, 7.918], [6.08, 1.091, 9.676], [3.644, 6.049, 1.485], [6.634, 5.602, 1.236], [6.529, 10.141, 4.128], [8.266, 9.893, 8.081], [10.313, 5.591, 0.774], [6.611, 1.358, 1.597], [1.979, 4.309, 10.314], [9.559, 2.804, 5.572], [0.715, 9.973, 3.95], [0.726, 0.617, 5.923], [9.35, 4.996, 8.693], [0.741, 7.75, 5.348], [1.523, 10.558, 1.112], [1.293, 5.476, 4.105], [5.345, 6.964, 5.239], [4.054, 2.324, 0.133], [3.148, 8.218, 6.431], [9.79, 6.183, 3.333], [8.479, 10.198, 0.343], [1.199, 6.786, 9.904], [8.977, 5.208, 6.013], [0.357, 9.286, 7.506], [10.372, 1.44, 1.634], [1.79, 3.833, 1.906], [10.732, 8.49, 1.688], [3.657, 4.869, 4.641], [6.25, 4.29, 5.553], [0.721, 2.127, 8.128], [3.651, 5.684, 7.109], [10.581, 3.166, 10.504], [3.214, 7.578, 3.745], [4.473, 4.861, 9.966], [6.299, 3.718, 7.96], [8.314, 8.075, 5.533], [9.168, 0.042, 5.701], [6.457, 0.869, 6.307], [3.598, 10.667, 10.151], [4.222, 0.046, 2.26], [8.783, 4.051, 1.937], [10.697, 10.857, 9.959], [9.15, 10.425, 2.923], [3.787, 2.673, 7.981], [2.59, 10.84, 7.434], [7.969, 7.23, 10.332]], "Sr": [[1.304, 6.68, 1.986], [8.537, 1.626, 10.319], [5.073, 7.475, 0.224], [5.382, 1.407, 3.995], [1.784, 9.18, 9.543], [4.856, 10.858, 7.979], [1.669, 1.553, 10.319], [10.194, 7.188, 7.2]]}}, "run_times": ["melt and quench on the learned potential PET-MAD-S 1.6 (with VASP's single points, to correct its pressure), 6 runs (97 to 102 atoms): 6,424 to 10,362 s each on 4 vCPUs (AMD EPYC).", "r²SCAN+rVV10 relaxation in VASP, 6 runs (97 to 102 atoms): 1,576 to 8,681 s each on 16 vCPUs (AMD EPYC).", "r²SCAN response to a field in VASP, 4 runs (97 to 102 atoms): 1,661 to 5,207 s each on 16 vCPUs (AMD EPYC, Intel Xeon).", "r²SCAN+rVV10 force constants in VASP, 4 runs (97 to 102 atoms): 1,204 to 2,211 s each on 16 vCPUs (AMD EPYC).", "r²SCAN+rVV10 elastic constants in VASP, 6 runs (97 to 102 atoms): 1,762 to 3,094 s each on 16 vCPUs (AMD EPYC).", "HSE06 levels in VASP, 4 runs (97 to 102 atoms): 475 to 569 s each on 16 vCPUs (AMD EPYC).", "r²SCAN optical spectrum in VASP, 4 runs (97 to 102 atoms): 787 to 1,160 s each on 16 vCPUs (AMD EPYC)."]}